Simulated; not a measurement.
{"formula": "HfCo3B", "space_group": "Pm-3m", "property": "magnetic ground state among collinear orders", "method": {"name": "r²SCAN", "program": "dft", "known_error": "On metals of V to Ni other than oxides and halides in our tests, it told rightly whether a magnet has a net moment or is an antiferromagnet in 82 of 96, made strong magnets' net moments 14% too large on average, and gave moments to 13 of 22 that have no magnetic order. Its competing phases and elements may have used any of our builds. Put on one zero, their energies agreed within 0.13 meV per atom in nine of ten, but about one magnetic run in fifty ended in another state."}, "notes": ["The moments are spins alone, and a site's is that within a sphere whose radius is about 0.4 of its atom's shortest bond.", "The values with spin–orbit coupling rest on a further run, with no atom moved and the spins started along c. All the others leave it out.", "r²SCAN puts the magnetic metals Cr, Fe and Co too low in energy beside many of their compounds, so one that has been made can seem unstable, most of all where that element is among its competing phases.", "Plain r²SCAN's moments in the antiferromagnetic metals that we tested were about right where the measured ones are large, but 1 to 2 μB too high where those are about 2 μB or less. Plain r²SCAN also gives moments, small or large, to many metals that have no magnetic order."], "caution": "Some of these results are doubtful; see the notes after them.", "values": {"magnetic_order": "antiferromagnetic", "kind_of_order_is_decided_in_this_method": true, "net_moment_μB_per_formula_unit": 0.0, "site_moments_μB": {"Co": [0.7, -0.7]}, "with_spin_orbit": {"sizes_of_spin_moments_μB": {"Co": 0.69}}, "without_it_on_the_same_k_points": {"sizes_of_spin_moments_μB": {"Co": 0.7}}, "list_of_orders": [{"order": "the ground state's order (spins opposed in half of the Co–Co pairs at 2.73 Å and all at 3.86 Å)", "energy_meV_per_magnetic_atom": -51}, {"order": "spins opposed in 2/3 of the Co–Co pairs at 2.73 Å and none at 3.86 Å (0.3 to 0.7 μB on Co)", "energy_meV_per_magnetic_atom": -32}, {"order": "spins opposed in none of the Co–Co pairs at 2.73 Å and 1/3 at 3.86 Å (0.4 μB on only 2/3 of the Co)", "energy_meV_per_magnetic_atom": -31}, {"order": "no moments", "energy_meV_per_magnetic_atom": -27}, {"order": "parallel spins (1.0 μB on Co)", "energy_meV_per_magnetic_atom": 0}]}, "structure": {"cell": {"a": 3.841}, "sites": [["Hf", "1a", 0, 0, 0], ["Co", "3c", 0, 0.5, 0.5], ["B", "1b", 0.5, 0.5, 0.5]], "relaxed_in": "r²SCAN", "starting_structure": "a calculated one from the Alexandria database"}, "ground_state": {"method": "r²SCAN", "program": "dft", "energy_above_hull_meV_per_atom": 120}, "notes_on_the_results": {"notes": ["By their coarse meshes of k-points, the list's energies can be several meV off.", "Spins are opposed in half of the Co–Co pairs at 2.72 Å and in all at 3.84 Å. The spins form alternating (111) layers, 2.2 Å apart.", "This is the lowest state found from six collinear starts. The list's distances and energies, per Co, are from rougher runs with fewer k-points, on the structure relaxed from parallel spins. With the two compared states relaxed and with the full k-points, this state lies 59 meV per Co below parallel spins.", "In its magnetic order, a distortion strains the crystal by up to 1.8%, which is averaged out in the structure that is given."]}}